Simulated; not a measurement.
{"material": "amorphous SiO₂/largely crystalline HfO₂ with an oxide layer of 50% Mg and 50% Rb", "family": "dipole layers between amorphous silica and largely crystalline hafnia", "design": {"dopant": "Rb", "codopant": "Mg", "share": 50}, "added_cations_1e14_per_cm2": {"Mg": 3.63, "Rb": 3.63}, "method": "Learned potentials made this structure. NEP89 quenched the two films, and PET-MAD relaxed them, and then, with every mass set to 25 u, melted the middle of the stack at 5000 K, held it at 3200 K for 4.5 ps, cooled it to 1400 K in 9 ps and then to 100 K, and relaxed it. r²SCAN at 500 eV (PAW, Γ point, dipole correction) then relaxed it for up to 12 steps, towards 0.12 eV/Å. Atoms tagged 0 stayed where the potentials put them, and those tagged 2 moved as one body. The undoped stacks' and crystalline oxides' values were calculated beforehand in the DFT code, with the same PAW files. A threshold shift is the vacuum step of a blank, which is the same stack with a layer of HfO₂, less this stack's.", "check_against_measurements": "This method missed its check: for six elements, differences between mean shifts were 0.32 V off, where 0.25 was allowed and predicting no change gives 0.44. That supports a large change's direction, and not its size. The other quantities are unchecked. No measured shift was compared for Rb.", "limits": "There is no silicon channel, gate metal or fixed charge, and the layer was put at the interface by hand. The potentials have no explicit long-range electrostatics. PET-MAD's energies favour large dipoles more than r²SCAN's do, so it probably exaggerates differences between layers. The slab's free faces can set its gap. The melt's height is fixed by an assumed volume for each oxide, which the added thickness mostly repeats.", "note": "This is one small glass. Its step scatters from glass to glass by 0.6 to 1.2 V, depending on the layer, so only the mean of many is a prediction. A state's shares are as the DFT code divides it among the atoms, and another division would give other shares.", "zero_of_the_shifts": "The blank only adds HfO₂ to HfO₂, which should shift nothing, yet its vacuum step lies 0.26 ± 0.05 V from that of the stack with no layer, for an unknown cause. So the zero of these shifts is unsure by about that much, and those from the blank were mostly more negative than the measured ones.", "threshold_shift_of_all_cells_V": {"mean": -1.329, "standard_error": 0.092, "cells": 126, "mean_from_the_stack_with_no_layer": -1.071}, "r2SCAN": {"vacuum_step_hafnia_less_silica_eV": 0.356, "slab_gap_eV": 3.592, "highest_filled_state_shares": {"O": 0.95, "Si": 0.0, "Hf": 0.05, "Rb": 0.0, "Mg": 0.0}, "lowest_empty_state_shares": {"O": 0.56, "Si": 0.09, "Hf": 0.03, "Rb": 0.19, "Mg": 0.13}, "threshold_shift_V": -2.355, "largest_force_left_eV_per_angstrom": 0.082, "dopants": {"Mg": {"effective_coordination_number": 4.17, "oxygen_bond_angstrom": 1.995, "share_of_its_oxygens_on_Si": 0.31, "share_of_its_oxygens_on_Hf": 0.69}, "Rb": {"effective_coordination_number": 6.09, "oxygen_bond_angstrom": 3.01, "share_of_its_oxygens_on_Si": 0.65, "share_of_its_oxygens_on_Hf": 0.38}}, "Si_O_Si_bridges": 45, "oxygens_on_one_Si": 6, "O_O_bonds": 0}, "HSE06_on_that_structure": {"vacuum_step_hafnia_less_silica_eV": 0.313, "slab_gap_eV": 4.557}, "structure_from_the_learned_potentials": {"cell_angstrom": [10.5, 10.5, 29.0], "elements": "O O O O Si O O Si O O O Si O O Si O O Si O O O O O O O O O O Si O Si O Si O O Si O Si O O O O Si O Si O O Si O O Si Si Si O O Si O O O O O Si Si O Si Si O Si Si Si O O O O O O O O O O O Hf Hf O Hf Hf O O O O O O O O O O O O O Hf O Hf O Hf O O O Hf O O O O Hf O O O O O Hf O Hf O Hf Hf Hf Hf Hf Hf Hf Hf O O O Hf Hf O O Hf O O O Hf O Hf O Rb Rb Mg Rb Mg O Rb O Mg Mg O O O", "tags": "10111101010011110011001101001001100010001001010101010111000000010100100111211111222121211122212122222212121112221111221211211111212212222222111211111111111111", "positions_angstrom": [[1.203, 1.778, 10.271], [8.316, 8.392, 5.66], [4.666, 4.98, 12.489], [1.48, 0.455, 12.542], [1.425, 1.974, 11.909], [8.585, 4.72, 12.439], [6.318, 6.711, 5.482], [5.474, 2.02, 11.211], [1.421, 1.264, 5.735], [6.225, 0.66, 10.589], [6.534, 1.057, 6.16], [5.37, 5.598, 6.173], [4.061, 9.531, 10.389], [4.338, 5.24, 9.875], [8.54, 8.941, 11.738], [0.089, 2.874, 12.32], [9.181, 1.003, 5.802], [1.27, 0.757, 9.032], [9.332, 0.246, 14.573], [8.253, 2.024, 12.576], [0.269, 9.429, 5.936], [5.67, 9.144, 5.968], [8.313, 7.429, 12.373], [3.029, 7.403, 9.316], [2.613, 5.385, 7.776], [6.09, 3.456, 10.76], [7.86, 4.992, 8.338], [8.038, 2.604, 7.518], [5.405, 4.908, 11.087], [3.978, 0.631, 5.936], [2.709, 4.539, 6.392], [9.246, 6.164, 10.302], [2.646, 8.75, 10.18], [3.137, 3.019, 6.689], [5.168, 0.045, 8.234], [8.206, 8.943, 8.56], [1.485, 9.704, 9.561], [0.126, 0.5, 6.319], [1.202, 4.577, 5.8], [2.591, 0.856, 8.105], [2.544, 2.872, 12.565], [9.595, 8.329, 7.982], [6.825, 8.054, 6.243], [6.662, 5.955, 11.013], [2.78, 1.459, 6.604], [4.139, 1.703, 10.217], [8.992, 4.563, 5.998], [8.176, 6.047, 11.547], [10.44, 6.802, 6.008], [5.188, 1.896, 12.744], [10.389, 5.257, 6.481], [1.009, 9.371, 12.626], [3.793, 6.082, 8.617], [10.101, 9.293, 11.81], [9.212, 3.61, 10.208], [8.085, 0.714, 13.67], [3.939, 5.173, 5.504], [8.042, 10.459, 7.995], [7.034, 8.044, 7.872], [0.086, 0.824, 7.931], [4.993, 6.322, 7.574], [9.786, 8.22, 6.366], [7.77, 4.099, 6.988], [8.103, 8.914, 10.169], [9.235, 4.966, 9.207], [4.85, 0.304, 9.759], [6.305, 4.276, 6.33], [5.329, 0.082, 6.611], [9.083, 3.239, 11.84], [7.97, 1.132, 6.883], [10.423, 5.112, 8.115], [9.454, 7.267, 16.139], [4.674, 5.432, 17.926], [9.897, 3.659, 19.85], [5.742, 7.13, 23.464], [9.854, 7.178, 19.61], [4.612, 3.558, 19.824], [7.15, 3.642, 19.453], [4.664, 0.227, 19.837], [9.98, 9.304, 17.661], [8.504, 1.878, 21.702], [1.784, 8.875, 23.091], [4.371, 0.126, 21.991], [4.827, 3.433, 15.316], [9.618, 3.628, 21.991], [6.098, 5.467, 19.378], [5.783, 5.373, 21.508], [7.512, 5.556, 17.826], [7.166, 0.118, 19.755], [4.384, 8.866, 17.923], [8.184, 7.124, 23.517], [2.932, 0.126, 23.515], [3.256, 5.376, 21.703], [4.631, 7.136, 19.89], [0.491, 7.128, 23.463], [1.966, 3.622, 19.608], [5.742, 3.626, 23.466], [0.534, 8.874, 21.506], [2.932, 3.626, 23.518], [1.784, 5.376, 23.09], [8.183, 0.125, 23.515], [7.036, 8.875, 23.092], [7.842, 3.541, 16.105], [1.785, 1.874, 23.091], [1.944, 7.037, 19.734], [0.533, 5.376, 21.504], [6.834, 0.984, 14.689], [0.786, 8.8, 19.222], [7.089, 7.239, 19.594], [3.255, 1.877, 21.702], [8.506, 8.875, 21.702], [8.504, 5.377, 21.701], [8.56, 7.28, 17.995], [4.875, 2.018, 17.69], [10.083, 5.165, 17.756], [9.902, 0.13, 19.888], [8.183, 3.627, 23.518], [5.782, 1.868, 21.509], [3.352, 7.074, 18.271], [0.532, 1.867, 21.507], [3.431, 3.625, 18.152], [7.36, 1.695, 17.78], [7.035, 1.874, 23.093], [5.915, 8.933, 19.354], [6.28, 2.349, 16.031], [0.781, 5.257, 19.413], [0.856, 1.811, 19.318], [8.609, 3.687, 18.006], [4.37, 3.627, 21.995], [6.021, 1.851, 19.425], [2.932, 7.125, 23.516], [5.783, 8.874, 21.508], [1.864, 10.472, 19.302], [9.621, 0.127, 21.989], [7.035, 5.376, 23.093], [3.255, 8.876, 21.701], [0.492, 3.628, 23.46], [4.37, 7.128, 21.992], [5.742, 0.127, 23.464], [0.491, 0.126, 23.463], [2.286, 1.973, 17.756], [8.616, 0.17, 18.334], [2.097, 8.445, 11.705], [9.621, 7.126, 21.989], [2.167, 5.32, 17.63], [1.855, 5.485, 11.693], [4.68, 9.835, 13.443], [3.484, 0.286, 18.241], [6.802, 5.798, 14.955], [0.672, 6.446, 16.664], [1.696, 7.996, 17.438], [0.656, 2.169, 15.337], [7.672, 9.937, 12.675], [10.075, 9.064, 15.491], [4.2, 3.354, 13.48], [7.405, 8.991, 17.798], [0.973, 8.811, 14.107], [9.897, 1.9, 17.903]]}, "structure_after_r2SCAN": {"cell_angstrom": [10.5, 10.5, 29.0], "elements": "O O O O Si O O Si O O O Si O O Si O O Si O O O O O O O O O O Si O Si O Si O O Si O Si O O O O Si O Si O O Si O O Si Si Si O O Si O O O O O Si Si O Si Si O Si Si Si O O O O O O O O O O O Hf Hf O Hf Hf O O O O O O O O O O O O O Hf O Hf O Hf O O O Hf O O O O Hf O O O O O Hf O Hf O Hf Hf Hf Hf Hf Hf Hf Hf O O O Hf Hf O O Hf O O O Hf O Hf O Rb Rb Mg Rb Mg O Rb O Mg Mg O O O", "tags": "10111101010011110011001101001001100010001001010101010111000000010100100111211111222121211122212122222212121112221111221211211111212212222222111211111111111111", "positions_angstrom": [[1.177, 1.842, 10.192], [8.316, 8.392, 5.66], [4.632, 5.163, 12.434], [1.572, 0.484, 12.384], [1.394, 2.014, 11.819], [8.594, 4.734, 12.353], [6.318, 6.711, 5.482], [5.433, 2.098, 11.268], [1.421, 1.264, 5.735], [6.196, 0.738, 10.658], [6.534, 1.057, 6.16], [5.37, 5.598, 6.173], [4.079, 9.574, 10.348], [4.334, 5.238, 9.854], [8.594, 8.953, 11.71], [0.019, 2.828, 12.234], [9.181, 1.003, 5.802], [1.27, 0.757, 9.032], [9.486, 0.545, 14.31], [8.138, 2.062, 12.36], [0.269, 9.429, 5.936], [5.67, 9.144, 5.968], [8.373, 7.448, 12.342], [3.057, 7.43, 9.257], [2.613, 5.385, 7.776], [6.068, 3.52, 10.792], [7.86, 4.992, 8.338], [8.038, 2.604, 7.518], [5.411, 4.992, 11.069], [3.978, 0.631, 5.936], [2.709, 4.539, 6.392], [9.268, 6.182, 10.269], [2.692, 8.774, 10.118], [3.137, 3.019, 6.689], [5.168, 0.045, 8.234], [8.206, 8.943, 8.56], [1.499, 9.712, 9.534], [0.126, 0.5, 6.319], [1.202, 4.577, 5.8], [2.591, 0.856, 8.105], [2.46, 3.012, 12.414], [9.595, 8.329, 7.982], [6.825, 8.054, 6.243], [6.68, 6.02, 10.967], [2.78, 1.459, 6.604], [4.127, 1.756, 10.237], [8.992, 4.563, 5.998], [8.194, 6.082, 11.512], [10.44, 6.802, 6.008], [5.103, 2.109, 12.812], [10.389, 5.257, 6.481], [1.088, 9.406, 12.485], [3.793, 6.082, 8.617], [10.154, 9.32, 11.712], [9.211, 3.603, 10.132], [8.131, 0.81, 13.508], [3.939, 5.173, 5.504], [8.042, 10.459, 7.995], [7.034, 8.044, 7.872], [0.086, 0.824, 7.931], [4.993, 6.322, 7.574], [9.786, 8.22, 6.366], [7.77, 4.099, 6.988], [8.1, 8.92, 10.158], [9.235, 4.966, 9.207], [4.863, 0.366, 9.767], [6.305, 4.276, 6.33], [5.329, 0.082, 6.611], [9.042, 3.254, 11.744], [7.97, 1.132, 6.883], [10.423, 5.112, 8.115], [9.429, 7.639, 15.572], [4.789, 5.95, 17.196], [9.907, 4.115, 19.167], [5.764, 7.58, 22.774], [9.9, 7.568, 18.952], [4.644, 4.011, 19.044], [7.173, 4.09, 18.823], [4.68, 0.629, 19.186], [9.93, 9.653, 17.155], [8.526, 2.328, 21.012], [1.806, 9.325, 22.401], [4.393, 0.576, 21.301], [4.518, 3.818, 15.225], [9.64, 4.078, 21.301], [6.131, 5.922, 18.712], [5.805, 5.823, 20.818], [7.631, 5.993, 17.241], [7.193, 0.566, 19.098], [4.389, 9.307, 17.19], [8.206, 7.574, 22.827], [2.954, 0.576, 22.825], [3.278, 5.827, 21.013], [4.648, 7.604, 19.186], [0.513, 7.578, 22.773], [2.005, 4.068, 18.825], [5.764, 4.076, 22.776], [0.556, 9.324, 20.816], [2.954, 4.076, 22.828], [1.806, 5.826, 22.4], [8.205, 0.575, 22.825], [7.058, 9.325, 22.402], [7.695, 3.96, 15.448], [1.807, 2.324, 22.401], [1.993, 7.445, 19.05], [0.555, 5.827, 20.814], [6.885, 1.076, 14.501], [0.84, 9.212, 18.62], [7.106, 7.715, 18.939], [3.277, 2.327, 21.012], [8.528, 9.325, 21.012], [8.526, 5.827, 21.011], [8.571, 7.804, 17.403], [4.915, 2.221, 17.087], [10.224, 5.419, 16.994], [9.93, 0.603, 19.223], [8.205, 4.077, 22.828], [5.804, 2.318, 20.819], [3.375, 7.511, 17.567], [0.554, 2.317, 20.817], [3.531, 4.046, 17.289], [7.401, 2.199, 17.162], [7.057, 2.324, 22.403], [5.908, 9.387, 18.672], [6.238, 2.684, 15.509], [0.828, 5.662, 18.714], [0.907, 2.259, 18.636], [8.622, 4.136, 17.38], [4.392, 4.077, 21.305], [6.045, 2.294, 18.795], [2.954, 7.576, 22.826], [5.805, 9.324, 20.818], [1.882, 10.91, 18.611], [9.643, 0.577, 21.299], [7.057, 5.826, 22.403], [3.277, 9.326, 21.011], [0.514, 4.078, 22.77], [4.392, 7.578, 21.302], [5.764, 0.577, 22.774], [0.513, 0.576, 22.773], [2.322, 2.396, 17.03], [8.628, 0.63, 17.7], [2.135, 8.425, 11.608], [9.643, 7.577, 21.299], [2.276, 5.787, 16.835], [1.746, 5.557, 11.449], [4.585, 9.981, 13.769], [3.516, 0.724, 17.587], [6.518, 6.296, 14.71], [0.704, 6.855, 15.966], [1.671, 8.449, 16.786], [0.574, 2.914, 14.958], [7.739, 9.955, 12.628], [10.228, 9.407, 15.201], [4.005, 3.599, 13.387], [7.37, 9.47, 17.116], [1.117, 8.844, 13.952], [9.918, 2.316, 17.254]]}, "run_times": ["melt and quench of 2 cells with the learned potential PET-MAD, 64 runs (158 atoms): 4,064 to 5,571 s each on 4 vCPUs (AMD EPYC).", "r²SCAN relaxation, 126 runs (158 atoms): 115 to 1,168 s each on 16 vCPUs (AMD EPYC, Intel Xeon).", "HSE06 single point, 4 runs (158 atoms): 514 to 966 s each on 16 vCPUs (AMD EPYC, Intel Xeon)."]}